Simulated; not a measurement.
{"film": "silicon-rich hydrogenated amorphous silicon nitride (SiN:H) with 13% H", "guest": "Sc", "method": "Plane-wave PAW DFT in our DFT code, at Γ, in fixed periodic cells with one added atom of the guest. Many starts were proposed by a learned potential, and r²SCAN found every structure here, with a cutoff of 330 eV, coarse grids and a held total spin. Energies are single points at those structures, with a free spin and the program's search for lower electronic states, in r²SCAN, r²SCAN+rVV10 and PBEsol at 570 eV, and in HSE06 and DD-PBE0 at 510 eV. (The cutoffs are smooth, and the program's warnings quote their upper ends, 10% higher.) Another method may prefer another site, spin or path than r²SCAN's. DD-PBE0 is PBE0 with 1/ε∞ of exact exchange, here 0.25. A full shell with a wide gap was tested for a magnetic state only in r²SCAN. There is no spin–orbit coupling, and no thermal or zero-point term. A cell's highest filled and lowest empty Kohn–Sham levels are given where they lie at the guest, shifted for its images, which can put them outside the gap.", "cells": "The film is modelled by 5 periodic cells, with no surface, which were chosen from 12 for a low energy and a wide gap. Each was built from chosen groups, with no dangling bond, by Wooten, Winer and Weaire's bond switching on our own rough springs, at a chosen 2.6 g/cm³, so its chemistry is assumed, and a deposited film has more defects. The learned potential PET-MAD-S 1.6 then relaxed each, with or without a brief anneal, and kept whichever of 50 or more local disturbances lowered it, and r²SCAN+rVV10 relaxed it to zero stress. This record uses 2 of them.", "check_against_measurements": "We found no measured energy of solution or charge level to check these against. Ten ions' bonds in silica, two silicate glasses and As₂Se₃ were a mean of 3.7% from those in X-ray absorption, and mostly too long, which missed our mark of 3%. The measured ions have compensating charges nearby, which these lack, and six are in a glass of another composition.", "known_errors": "Cells scatter by a median 0.14 eV, and in 10 trials another seed's first search moved the stablest energy by a mean of 0.15 eV (each about 6% of a typical one), and at worst by 0.65 eV. In cells four times as large, 9 energies at charge +1 moved by a mean of 0.02 eV (about 1%), 16 at +2 by 0.10 eV (2%), and 10 at higher charges by 0.25 eV (5%), and at worst by 0.53 eV. About a tenth of charged sites have a potential that is centred away from the guest, and can be further off. VASP's r²SCAN, at the same structures, differed from 21 energies of solution by a mean of 0.04 eV (1.5%). A search twice as hard found a site over 0.1 eV lower for 16 of 81 charges, and ended that much higher for 3. Real films have rarer and deeper sites, and other defects, than a few small cells do, and their density may differ.", "film_alone": {"atoms_in_a_cell": {"Si": 52, "N": 56, "H": 16}, "density_g_per_cm3": 2.63, "r²SCAN_permittivity_at_Γ_as_a_median_of_three_cells": {"static": 7.06, "optical": 4.07}, "gap_at_Γ_eV": {"r²SCAN": 2.62, "r²SCAN+rVV10": 2.59, "PBEsol": 2.21, "HSE06": 3.29, "DD-PBE0": 4.03}, "flaws_summed_over_these_cells": {"Si with 3 bonds": 2}}, "definitions": "An energy of solution is that of moving one atom from its own crystal (hcp Sc, relaxed in each semilocal method on a dense mesh), or from the vacuum, to the lowest site found in a cell. Any electrons go to or from the middle of that method's gap. A real contact sets another Fermi level, and each eV higher adds the charge × 1 eV, so a negative energy needn't mean that the metal dissolves. A charge is the whole cell's, and needn't be the guest's oxidation state. Its images are corrected by Kumagai and Oba's scheme. Charges from 0 to +3 were tried. A learned potential relaxed over 100 starts in a cell, in its voids and its bonds, and at each charge r²SCAN relaxed the lowest few and some others. The guest replaces no atom, so a slow reaction with the film could end lower. A charge has values only if r²SCAN leaves no loose electron, hole or spin in the film in at least half of the cells, though the film's own bonds may take up or give a pair of electrons. A level under 0 or over the gap lies in a band. Two of the film's atoms count as bonded up to 0.33 Å over their covalent radii's sum, unless both are Si, Ge, B or P and they share two or more N, O or C neighbours. A bond is listed as broken or made only if their distance also changes by over 0.5 Å, and a metal's contacts with metals, Si or Ge aren't listed.", "stablest_charge_at_mid-gap": {"r²SCAN": "+1", "r²SCAN+rVV10": "+1", "PBEsol": "+1", "HSE06": "+1", "DD-PBE0": "+1"}, "its_mean_energy_of_solution_eV": {"from_its_crystal": {"r²SCAN": -0.69, "r²SCAN+rVV10": -0.85, "PBEsol": -0.69}, "from_the_free_atom": {"r²SCAN": -4.7, "r²SCAN+rVV10": -5.05, "PBEsol": -5.23, "HSE06": -4.29, "DD-PBE0": -4.3}}, "references'_moments_μB": {"the_free_atom": 1.0, "an_atom_of_its_crystal": {"r²SCAN": 0.7, "r²SCAN+rVV10": 0.7, "PBEsol": 0.0}}, "mean_charge_levels_over_the_valence_edge_eV": {"r²SCAN": {"+3/+1": -0.07, "+1/0": 1.7}, "r²SCAN+rVV10": {"+3/+1": -0.07, "+1/0": 1.71}, "PBEsol": {"+3/+1": -0.11, "+1/0": 1.47}, "HSE06": {"+3/+1": 0.33, "+1/0": 2.13}, "DD-PBE0": {"+3/+1": 0.7, "+1/0": 2.5}}, "methods_agree_on": {"the_stablest_charge": true, "the_sign_from_its_crystal": true, "the_sign_from_the_free_atom": true}, "by_charge": {"0": {"mean_from_its_crystal_eV": {"r²SCAN": -0.3, "r²SCAN+rVV10": -0.44, "PBEsol": -0.33}, "mean_from_the_free_atom_eV": {"r²SCAN": -4.31, "r²SCAN+rVV10": -4.63, "PBEsol": -4.86, "HSE06": -3.81, "DD-PBE0": -3.81}, "r²SCAN_lowest_sites": {"cell 1": {"from_its_crystal_eV": -0.18, "film's_bonds_changed": {"broken": {"Si–N": 2}, "made": {"Si–Si": 1}}, "neighbours_Å": "N 2.04, N 2.07, N 2.28, H 2.30, N 2.43, N 2.59, Si 2.75", "cell's_moment_μB": 1.0, "guest's_Hirshfeld_moment_μB": 0.31, "highest_filled_level": {"over_the_film's_valence_edge_eV": 1.38, "share_on_the_guest": 0.29}, "atoms_within_3.6_Å_of_the_guest_xyz": "N -0.61 0.52 1.87; N -0.93 1.64 -0.85; N 1.76 -1.33 -0.56; H 1.89 0.91 0.94; N -1.08 -1.96 0.96; N -1.54 -0.70 -1.97; H 2.60 -0.78 -0.35; Si -1.97 -1.83 -0.61; Si -1.70 -0.73 2.07; Si -2.26 0.89 -1.59; Si 1.79 2.40 0.81; Si -1.11 2.13 2.03; Si -0.01 2.75 -1.66; N 1.59 2.71 -0.89; N 0.44 2.93 1.67; Si 1.74 -2.92 0.33; Si 1.82 -1.73 -2.33"}, "cell 2": {"from_its_crystal_eV": -0.41, "film's_bonds_changed": {"broken": {"Si–N": 3}, "made": {"Si–Si": 2, "Si–N": 1}}, "neighbours_Å": "N 2.04, N 2.04, N 2.37, N 2.57, Si 2.58, Si 2.87, Si 3.29", "cell's_moment_μB": 1.0, "guest's_Hirshfeld_moment_μB": 0.13, "atoms_within_3.6_Å_of_the_guest_xyz": "N -0.04 0.77 1.89; N 1.91 -0.71 0.07; N -2.19 -0.23 0.88; N -0.02 -0.42 -2.54; Si -0.75 1.25 -2.13; Si -1.69 1.00 2.07; Si 1.66 1.96 -1.28; Si -1.82 -1.95 1.09; Si 3.02 0.40 -0.55; Si -0.82 -1.96 -2.34; Si 1.75 -0.14 -2.68; N 0.14 -2.98 -1.34; Si -0.03 -3.27 0.31; Si 2.52 -2.23 0.39; Si 0.85 1.45 3.13"}}}, "+1": {"mean_from_its_crystal_eV": {"r²SCAN": -0.69, "r²SCAN+rVV10": -0.85, "PBEsol": -0.69}, "mean_from_the_free_atom_eV": {"r²SCAN": -4.7, "r²SCAN+rVV10": -5.05, "PBEsol": -5.23, "HSE06": -4.29, "DD-PBE0": -4.3}, "r²SCAN_lowest_sites": {"cell 1": {"from_its_crystal_eV": -0.58, "charge_correction_in_that_eV": 0.26, "film's_bonds_changed": {"broken": {"Si–N": 2}, "made": {"Si–Si": 1}}, "neighbours_Å": "N 2.00, N 2.05, H 2.20, N 2.24, N 2.46, N 2.61", "cell's_moment_μB": 0, "lowest_empty_level": {"over_the_film's_valence_edge_eV": 1.73, "share_on_the_guest": 0.5}, "atoms_within_3.6_Å_of_the_guest_xyz": "N -0.76 0.46 1.80; N -1.04 1.54 -0.85; H 1.77 0.83 1.00; N 1.65 -1.40 -0.56; N -1.19 -1.97 0.88; N -1.65 -0.78 -1.86; H 2.51 -0.89 -0.35; Si -1.83 -0.81 2.06; Si -2.10 -2.01 -0.66; Si 1.68 2.33 0.83; Si -2.40 0.83 -1.59; N 1.46 2.56 -0.87; Si -0.12 2.67 -1.66; Si -1.24 2.07 2.03; N 0.32 2.86 1.68; Si 1.71 -1.81 -2.32; Si 1.62 -3.00 0.33; N 0.95 -0.69 -3.38"}, "cell 2": {"from_its_crystal_eV": -0.8, "charge_correction_in_that_eV": 0.28, "film's_bonds_changed": {"broken": {"N–H": 1}}, "neighbours_Å": "H 1.84, N 2.00, N 2.19, N 2.32, N 2.77", "cell's_moment_μB": 0, "lowest_empty_level": {"over_the_film's_valence_edge_eV": 1.81, "share_on_the_guest": 0.56}, "atoms_within_3.6_Å_of_the_guest_xyz": "H -0.48 -0.59 1.67; N 1.16 1.61 -0.16; N -0.98 -0.45 -1.91; N -1.70 1.34 0.84; N -0.63 -2.67 -0.41; Si -2.37 -0.24 1.47; Si -0.31 -2.07 -2.01; N 1.15 0.94 -2.72; Si 1.31 2.57 1.24; N 1.40 -1.89 -2.12; Si 1.48 2.27 -1.67; Si -2.30 -2.23 0.07; Si -0.95 2.46 2.02; Si -0.39 0.55 -3.28; H 0.70 -0.53 3.38; Si -2.72 -0.53 -2.12; Si -2.82 2.10 -0.40; Si 2.15 -0.47 -2.80; N 2.27 1.59 2.26; H 2.95 1.00 1.78"}}}, "+2": {"mean_from_its_crystal_eV": {"r²SCAN+rVV10": 0.71, "PBEsol": 0.8}, "mean_from_the_free_atom_eV": {"r²SCAN": -3.11, "r²SCAN+rVV10": -3.48, "PBEsol": -3.74, "HSE06": -2.87, "DD-PBE0": -2.88}, "r²SCAN_lowest_sites": {"cell 1": {"from_its_crystal_eV": 0.57, "charge_correction_in_that_eV": 1.02, "film's_bonds_changed": "none", "neighbours_Å": "H 2.10, H 2.22, N 2.30, N 2.40, N 2.44, N 2.51", "cell's_moment_μB": 1.0, "guest's_Hirshfeld_moment_μB": 0.71, "highest_filled_level": {"over_the_film's_valence_edge_eV": 0.45, "share_on_the_guest": 0.67}, "lowest_empty_level": {"over_the_film's_valence_edge_eV": 1.21, "share_on_the_guest": 0.51}, "atoms_within_3.6_Å_of_the_guest_xyz": "H 1.34 -1.35 -0.89; H 1.10 0.98 -1.66; N -2.27 0.20 -0.29; N -0.54 -0.30 2.32; N 0.84 2.23 0.53; N 1.96 -0.09 1.56; Si 0.96 -1.16 2.53; Si 1.50 2.37 -1.12; Si -2.27 1.92 -0.65; N -0.72 -2.96 -0.55; Si -0.82 2.90 0.80; Si 0.84 -2.77 -1.20; Si 1.96 1.66 1.81; H 2.84 -0.50 1.25; N 0.97 -2.67 1.68; Si -2.89 -0.76 -1.61; N -1.47 2.41 -2.07; Si -0.46 1.28 3.24; Si -1.91 -1.36 2.73"}, "cell 2": {"charge_correction_in_that_eV": 1.02, "film's_bonds_changed": {"broken": {"N–H": 1}, "made": {"Si–N": 1, "Si–H": 1}}, "neighbours_Å": "H 1.91, H 2.01, N 2.28, N 2.29, N 2.55, N 2.57", "cell's_moment_μB": 1.0, "guest's_Hirshfeld_moment_μB": 0.66, "highest_filled_level": {"over_the_film's_valence_edge_eV": 0.28, "share_on_the_guest": 0.59}, "lowest_empty_level": {"over_the_film's_valence_edge_eV": 1.21, "share_on_the_guest": 0.4}, "atoms_within_3.6_Å_of_the_guest_xyz": "H -0.55 -0.69 1.70; H -0.12 -2.00 -0.16; N -1.99 0.93 -0.62; N 1.82 0.62 -1.24; N 1.66 1.04 1.63; N 0.02 -0.84 -2.43; Si 0.57 -2.25 -1.52; Si 2.11 1.85 0.02; H -2.73 0.22 -0.63; Si 0.90 0.63 -2.79; Si -1.08 0.16 2.83; Si -2.29 2.10 0.70; N -0.20 1.99 -2.51; H 1.79 -2.58 0.80; Si 3.01 -0.63 -1.08; N -1.77 1.64 2.32; Si -1.93 1.63 -2.29; N 2.25 -2.07 -1.61; Si 0.42 3.48 -0.06"}}}, "+3": {"mean_from_its_crystal_eV": {"r²SCAN": 2.07, "r²SCAN+rVV10": 1.88, "PBEsol": 1.73}, "mean_from_the_free_atom_eV": {"r²SCAN": -1.94, "r²SCAN+rVV10": -2.32, "PBEsol": -2.81, "HSE06": -1.67, "DD-PBE0": -1.66}, "r²SCAN_lowest_sites": {"cell 1": {"from_its_crystal_eV": 1.8, "charge_correction_in_that_eV": 2.2, "film's_bonds_changed": "none", "neighbours_Å": "H 2.03, H 2.21, N 2.26, N 2.29, N 2.31, N 2.41", "cell's_moment_μB": 0, "lowest_empty_level": {"over_the_film's_valence_edge_eV": -0.4, "share_on_the_guest": 0.72}, "atoms_within_3.6_Å_of_the_guest_xyz": "H 1.22 -1.27 -1.00; H 1.03 0.93 -1.71; N -2.22 0.19 -0.37; N -0.55 -0.29 2.20; N 0.77 2.13 0.43; N 1.92 -0.09 1.45; Si 0.95 -1.16 2.47; Si 1.47 2.34 -1.22; H 2.79 -0.50 1.11; Si -2.30 1.93 -0.73; Si 1.94 1.67 1.73; N -0.74 -2.95 -0.64; Si -0.86 2.91 0.73; Si 0.82 -2.75 -1.30; N 0.95 -2.63 1.56; Si -2.90 -0.76 -1.69; Si -0.48 1.30 3.16; N -1.48 2.40 -2.14; Si -1.93 -1.37 2.64"}, "cell 2": {"from_its_crystal_eV": 2.35, "charge_correction_in_that_eV": 2.19, "film's_bonds_changed": {"broken": {"N–H": 1}, "made": {"Si–N": 1, "Si–H": 1}}, "neighbours_Å": "H 1.99, H 2.11, N 2.14, N 2.15, N 2.41, N 2.65, N 2.78, Si 3.22", "cell's_moment_μB": 0, "lowest_empty_level": {"over_the_film's_valence_edge_eV": -0.05, "share_on_the_guest": 0.63}, "atoms_within_3.6_Å_of_the_guest_xyz": "H -0.50 -0.77 1.77; H 0.12 -2.11 0.08; N -1.99 0.69 -0.39; N 1.87 0.36 -1.01; N 0.06 -1.08 -2.15; N 1.72 0.77 1.85; Si 2.20 1.59 0.29; H -2.72 -0.03 -0.37; N -0.15 1.68 -2.20; Si 0.98 0.36 -2.60; Si 0.63 -2.53 -1.30; Si -2.28 1.88 0.94; Si -1.92 1.37 -2.09; Si -1.03 -0.11 3.03; Si 0.44 3.19 0.19; Si 3.07 -0.91 -0.85; N -1.72 1.37 2.53; N -1.31 3.19 0.38; N 2.30 -2.33 -1.40; H 1.86 -2.91 0.99"}}}}, "doubts": ["Some of these results are doubtful; see the notes after them."], "notes_on_the_results": {"doubts": ["At charge +2 in cell 2, the guest binds to or undoes a flaw of the cell's own (Si with 3 bonds), which may hold some of the charge, and may be rarer in a real film.", "At charge +2 in cell 2, the film ends 0.54 eV lower in r²SCAN once the guest is taken out again, and that gain isn't counted.", "At charge +3 in cell 2, the guest binds to or undoes a flaw of the cell's own (Si with 3 bonds), which may hold some of the charge, and may be rarer in a real film.", "At charge +3 in cell 2, the film ends 0.54 eV lower in r²SCAN once the guest is taken out again, and that gain isn't counted."]}, "run_times": ["the guest's starting places, by geometry alone, 2 runs: 13 s each on 4 vCPUs (AMD EPYC 9755).", "relaxations with a learned potential, and not DFT, 16 runs (125 atoms): 7 to 32 s each on one shared H100.", "relaxations at each charge, in r²SCAN at the searches' cutoff, in our DFT code, 2 runs (125 atoms): 126 to 129 s each on one H100.", "single points in r²SCAN, then r²SCAN+rVV10, then PBEsol, with the search for lower states, in our DFT code, 10 runs (124 to 125 atoms): 68 to 312 s each on 8 vCPUs (AMD EPYC, AMD EPYC 9755, Intel Xeon).", "single points in HSE06, then DD-PBE0, with the search for lower states, in our DFT code, 2 runs (124 atoms): 13 to 14 s each on one H200.", "relaxations of the film with the guest taken out, in r²SCAN at the searches' cutoff, in our DFT code, 2 runs (124 atoms): 350 to 585 s each on 4 vCPUs (AMD EPYC 9755).", "single points in HSE06, then DD-PBE0, with the search for lower states, in our DFT code, 8 runs (125 atoms): 23 to 40 s each on one H100.", "single points in r²SCAN, with the search for lower states, in our DFT code (124 atoms): 210 s on 8 vCPUs (AMD EPYC 9755).", "the free atom in r²SCAN, in our DFT code (1 atoms): 70 s on 8 vCPUs (AMD EPYC).", "the free atom in r²SCAN+rVV10, in our DFT code (1 atoms): 98 s on 8 vCPUs (AMD EPYC).", "the free atom in PBEsol, in our DFT code (1 atoms): 54 s on 8 vCPUs (AMD EPYC).", "the free atom in HSE06, in our DFT code (1 atoms): 101 s on 8 vCPUs (AMD EPYC).", "the free atom in DD-PBE0, in our DFT code (1 atoms): 221 s on 8 vCPUs (Intel Xeon).", "the guest's own crystal, relaxed in r²SCAN, in our DFT code (2 atoms): 36 s on 8 vCPUs (AMD EPYC).", "the guest's own crystal, relaxed in r²SCAN+rVV10, in our DFT code (2 atoms): 35 s on 8 vCPUs (AMD EPYC).", "the guest's own crystal, relaxed in PBEsol, in our DFT code (2 atoms): 18 s on 8 vCPUs (AMD EPYC)."]}